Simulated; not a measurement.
{"formula": "Ca2NiSn8", "space_group": "P4/mmm", "property": "orbital make-up of the electronic states", "method": {"name": "r²SCAN, with Löwdin's projections of the states", "program": "our DFT code", "known_error": "In our tests on 61 crystals, our DFT code and VASP agreed within 0.05 eV on a centre and 1 point on a share nine times in ten, but another choice of orbitals often changes a share by 10 to 60% of itself, and typically moves a centre by 0.1 eV, or by 0.3 for an early metal's d and 0.7 for a metal's p."}, "notes": ["Our DFT code projects the states on free atoms' orbitals, made orthogonal by Löwdin's method, and our own script averages over energy, so counts and shares are approximate.", "A shell's centre is the mean energy of the middle 80% of its filled states, over all its element's atoms, and its marks are the means around their 10% and 90% points. Its count includes its share of the bonds, so a formally empty shell has one too.", "Energies are from the Fermi level, and states are counted down to −12 eV, or −17 for Sn 5s and Sn 5p. A shell may have gaps between its marks, so its centre is a mean and needn't be a level. Weight in a distant band can pull a mark far out, and the centre too.", "Densities of states are of both spins, and are converged to about 5%, except beside narrow peaks and in dips. Those at the Fermi level are averaged over about 0.1 eV, so beside a steep edge they take in its tail.", "The rest of the states lies in shells that aren't named, such as most elements' outer s, or in no orbital, as between the atoms. Most metals' empty p shells aren't projected on, so their neighbours' counts and shares take in part of that weight.", "The empty d shell of Ca is projected on for the shares, and not for the counts.", "The d shell of Ca is wide enough to take in part of the neighbours' states, so its weight at the Fermi level can be too high.", "These states are calculated without spin–orbit coupling, which would split Sn 5p.", "The remaining notes are on the crystal's structure and ground state.", "r²SCAN puts grey tin, the reference for Sn, about 0.1 eV per atom too far below white tin, the metal (against the real difference in Mehl et al., arXiv:2010.07168). So a metal's formation energy can be about 0.1 eV too high for each Sn atom, as our fit to measured intermetallics also finds, with a wide scatter. That changes its energy above the hull only where elemental Sn is a competing phase."], "structure": {"cell": {"a": 4.667, "c": 12.548}, "sites": [["Ca", "2g", 0, 0, 0.3085], ["Ni", "1a", 0, 0, 0], ["Sn", "2e", 0, 0.5, 0.5], ["Sn", "2h", 0.5, 0.5, 0.309], ["Sn", "4i", 0, 0.5, 0.1188]], "relaxed_in": "r²SCAN", "starting_structure": "a calculated one from the Alexandria database"}, "values": {"filled_shells": {"Ni 3d": {"electrons_per_atom": 8.9, "centre_eV": -2.11, "lower_mark_eV": -3.3, "upper_mark_eV": -1.1}, "Sn 5s": {"electrons_per_atom": 1.6, "centre_eV": -7.08, "lower_mark_eV": -10.0, "upper_mark_eV": -2.0}, "Sn 5p": {"electrons_per_atom": 2.7, "centre_eV": -3.22, "lower_mark_eV": -7.9, "upper_mark_eV": -0.7}}, "states_at_the_fermi_level_per_eV_per_atom": 0.36, "mean_states_per_eV_per_atom_in_ranges_from_the_fermi_level": {"−1.5 to 0 eV": 0.48, "−0.3 to 0 eV": 0.39, "0 to 0.3 eV": 0.41, "0 to 1.5 eV": 0.48}, "shares_at_the_fermi_level_percent": {"Sn 5p": 57, "Sn 5s": 15, "Ni 3d": 12, "Ca 3d": 11, "the rest": 5}, "states_at_the_fermi_level_per_eV_per_atom_of_its_element": {"Ca 3d": 0.22, "Ni 3d": 0.47, "Sn 5s": 0.075, "Sn 5p": 0.28}}, "ground_state": {"method": "r²SCAN", "program": "our DFT code", "energy_above_hull_meV_per_atom": 97, "magnetic_order": "none"}, "notes_on_the_results": {"notes": ["Within 1.5 eV of the Fermi level the density of states, per eV and atom and averaged over about 0.1 eV, is highest (0.67) at −1.05 eV. Within 1.5 eV of the Fermi level it is lowest (0.34) at −0.30 eV."]}, "run_times": {"this_property": ["Our DFT code, r²SCAN single point with density of states, 2 runs (11 atoms, 192 k-points, 1,176-point k-mesh for the density of states): 26 to 29 s each on 16 vCPUs (AMD EPYC).", "Of these, the runs added for the analysis of the shells (methods run: r²SCAN) used 7.7 vCPU-minutes.", "Of these, the runs added for the analysis of the Fermi level (methods run: r²SCAN) used 6.9 vCPU-minutes.", "A calculation may also rest on runs that weren't added for it."]}}